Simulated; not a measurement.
{"formula": "RbTlZn2Cl8", "space_group": "P-1", "property": "electric field gradients and quadrupole couplings", "method": {"name": "r²SCAN+rVV10", "program": "dft", "known_error": "In our tests on 74 crystals, 83 quadrupole couplings of various elements lay typically 10% from the measured ones, and within 25% four times in five, though small ones can be far off."}, "notes": ["The gradients are for atoms at rest. Vzz is the tensor's principal value of largest size. A coupling is the size of eQVzz/h, for the isotope's tabulated quadrupole moment Q (Stone, IAEA, INDC(NDS)-0833, 2021). A site's number counts its element's sites in the structure's order.", "Spin–orbit coupling is left out, which can move the gradients at and beside Tl. In our tests it moved some heavy elements' by next to nothing, and Bi's in Bi₂Se₃ by over half.", "We haven't compared a gradient at Tl with measurement, so the known error doesn't cover it.", "The remaining notes are on the crystal's structure and ground state.", "The gap of a halide in r²SCAN+rVV10 is typically 25 to 35% too narrow, by our tests."], "caution": "Some of these results are doubtful; see the notes after them.", "structure": {"cell": {"a": 5.868, "b": 7.132, "c": 8.888, "alpha": 83.82, "beta": 76.55, "gamma": 63.56}, "sites": [["Rb", "1a", 0, 0, 0], ["Tl", "1b", 0, 0, 0.5], ["Zn", "2i", 0.074, 0.499, 0.8083], ["Cl", "2i", 0.0645, 0.6821, 0.3047], ["Cl", "2i", 0.2825, 0.6855, 0.687], ["Cl", "2i", 0.2952, 0.306, 1.0019], ["Cl", "2i", 0.3847, 0.9903, 0.3346]], "relaxed_in": "r²SCAN+rVV10", "starting_structure": "a calculated one from the Alexandria database"}, "values": {"sites": {"Rb": {"Vzz_1e21_V_per_m2": 2.14, "asymmetry": 0.66, "isotope": "87Rb", "quadrupole_coupling_size_MHz": 6.91, "highest_NQR_line_MHz": 3.69}, "Tl": {"Vzz_1e21_V_per_m2": -50.3, "asymmetry": 0.32}, "Zn": {"Vzz_1e21_V_per_m2": 4.54, "asymmetry": 0.98, "isotope": "67Zn", "quadrupole_coupling_size_MHz": 13.4, "highest_NQR_line_MHz": 3.56}, "Cl1": {"Vzz_1e21_V_per_m2": 15.4, "asymmetry": 0.04, "Vzz_axis": "towards a neighbouring Zn", "isotope": "35Cl", "quadrupole_coupling_size_MHz": 30.5, "highest_NQR_line_MHz": 15.3}, "Cl2": {"Vzz_1e21_V_per_m2": 11.4, "asymmetry": 0.62, "Vzz_axis": "at 18° to its shortest bond (to Zn)", "isotope": "35Cl", "quadrupole_coupling_size_MHz": 22.5, "highest_NQR_line_MHz": 11.9}, "Cl3": {"Vzz_1e21_V_per_m2": -8.8, "asymmetry": 0.35, "Vzz_axis": "at 88° to its shortest bond (to Zn)", "isotope": "35Cl", "quadrupole_coupling_size_MHz": 17.4, "highest_NQR_line_MHz": 8.87}, "Cl4": {"Vzz_1e21_V_per_m2": 27.9, "asymmetry": 0.03, "Vzz_axis": "towards a neighbouring Tl", "isotope": "35Cl", "quadrupole_coupling_size_MHz": 55.2, "highest_NQR_line_MHz": 27.6}}}, "ground_state": {"method": "r²SCAN+rVV10", "program": "dft", "energy_above_hull_meV_per_atom": 47, "magnetic_order": "none"}, "notes_on_the_results": {"notes": ["By Löwdin's projections, Cl1's p orbital along the axis of Vzz holds 1.73 electrons, and the two across it 1.95 each on average; Cl2's p orbital along the axis of Vzz holds 1.75 electrons, and the two across it 1.90 each on average; Cl4's p orbital along the axis of Vzz holds 1.50 electrons, and the two across it 1.94 each on average. These counts move charge from anions to cations, so they compare only between sites with like neighbours, and to about 0.03 electron. In our tests such counts followed large changes of a gradient, but not always those of about 10%.", "Where the asymmetry is near 1, Vzz's sign and axis say little.", "The remaining notes are on the crystal's structure and ground state.", "The crystal's strongest bonds, judged by their lengths, formed layers before its relaxation, and now form a three-dimensional network."]}, "run_times": {"this_property": ["r²SCAN+rVV10 single point with electric field gradients (12 atoms, 140 k-points): 22 s on 16 vCPUs (Intel Xeon).", "r²SCAN+rVV10 single point (12 atoms, 140 k-points): 25 s on 16 vCPUs (Intel Xeon).", "Together these used 13 vCPU-minutes."]}}